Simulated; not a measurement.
{"formula": "PbSnTe2", "space_group": "R3m", "property": "point defect", "of": {"defect": "Pb vacancy"}, "method": {"name": "HSE06 supercell at one k-point, with the atoms held where r²SCAN+rVV10 left them after a search in PBEsol, and corrected for its size", "program": "VASP 6.6.1, with our DFT code for the band gap and the permittivities, and pydefect 0.10.1 for the correction", "known_error": "This sort of defect wasn't checked systematically, but donors' levels deeper than 0.1 eV were 0.3 eV from measured ones on average, and anion vacancies' 0.5 eV."}, "notes": ["Charges from +2 to −2 were calculated, in a supercell of 48 atoms whose images lie 12.2 Å apart. There, at one mean-value k-point, away from Γ, VASP relaxed twelve defect structures with PBEsol, and then, with r²SCAN+rVV10, the best at each charge that the defect held. A relaxation stops, often at its first step in the second functional, once it is predicted to gain under 4 meV more in the first or 8 meV in the second, and that gain is counted. One that runs out of steps may have up to 50 meV left. The size correction (after Kumagai and Oba) uses a static permittivity of 37 to 45 by axis.", "At a charge of 0 or above, the vacancy's holes can bond the anions around it in many ways. So further starting structures brought those anions together, or moved one towards the empty site. The most promising new structures, if any, were also relaxed in r²SCAN+rVV10, and count where it finds them clearly lower. A still lower one isn't ruled out.", "A shallow level's depth isn't the hybrid's own, since the model takes its mass and permittivity from the study in r²SCAN.", "The remaining notes are on the crystal's structure and ground state.", "Without spin–orbit coupling, the gap in r²SCAN+rVV10 of a compound of Pb, Bi or Po can be far wider than the real one, as it is in PbTe and Bi₂Te₃.", "With spin–orbit coupling a gap in r²SCAN+rVV10 is usually too narrow, so it needn't be nearer the real one than the gap without."], "caution": "Some of these results are doubtful; see the notes after them.", "values": {"host_band_gap_eV": 0.53, "stable_charges": [0, -1, -2], "transition_levels": [{"charges": "0/-1", "above_valence_band_eV": 0.0, "below_conduction_band_eV": 0.53, "kind": "shallow acceptor"}, {"charges": "-1/-2", "above_valence_band_eV": 0.02, "below_conduction_band_eV": 0.5, "kind": "shallow acceptor"}]}, "structure": {"cell": {"a": 4.42, "c": 24.235}, "sites": [["Pb", "3a", 0, 0, 0], ["Sn", "3a", 0, 0, 0.172], ["Te", "3a", 0, 0, 0.5937], ["Te", "3a", 0, 0, 0.7713]], "relaxed_in": "r²SCAN+rVV10", "starting_structure": "a calculated one from the Alexandria database"}, "ground_state": {"method": "r²SCAN+rVV10", "program": "our DFT code", "energy_above_hull_meV_per_atom": 58, "magnetic_order": "none"}, "notes_on_the_results": {"notes": ["VASP then ran HSE06 on two of the defect's structures and on the perfect cell, with the atoms held. Those are the states that were stable in r²SCAN or might become so, and the hybrid hasn't tested any other charge. The valence-band top is the perfect cell's highest level, moved by r²SCAN's step from its k-point to the true top, and the gap of 0.5 eV is HSE06's by our DFT code. Spin–orbit coupling is left out, and may narrow that gap by up to about 1 eV.", "As the Fermi level rises through the gap, the defect's charge goes from 0 to −1, then −2. (0/−1) is shallow: no deeper state of its hole was found, and a hydrogen-like model with a calculated band mass of 0.59 free-electron masses binds it by under 0.01 eV. (−1/−2) is shallow: no deeper state of its hole was found, and a hydrogen-like model with a calculated band mass of 0.59 free-electron masses binds it by roughly 0.021 eV. No positive state was found to be stable in the gap.", "Counting from the valence-band top, the study from r²SCAN+rVV10's energies, in the same gap, has (0/−1) shallow, under 0.01 eV from the valence-band top by a hydrogen-like model; (−1/−2) shallow, about 0.021 eV from the valence-band top by a hydrogen-like model.", "At a charge of −2, its 6 nearest Te (at first 3.10 to 3.60 Å away) move by under 0.05 Å on average.", "In HSE06 some of the charge is in a band at a charge of −1, so that state is left out.", "These further numbers aren't settled. A state at a charge of −1 isn't counted, since some of the charge is in a band. If it is counted, then by HSE06's own states, at −1 and −2, (−1/−2) lies 0.20 eV above the valence-band top. The energy of so spread a hole depends on the cell. At its one k-point, the perfect crystal's highest filled level lies 0.02 eV below the valence-band top, and the hole gains up to 0.08 eV by exchange with itself.", "The remaining notes are on the crystal's structure and ground state.", "Another structure of this formula, one from the Materials Project in space group R-3m, lies 53 meV per atom below the crystal."]}, "run_times": {"this_property": ["Our DFT code, r²SCAN single point, 2 runs (4 atoms): 5 s (75 k-points) and 8 s (338 k-points) on 4 vCPUs (AMD EPYC).", "Our DFT code, r²SCAN single point with band energies, 5 runs (4 atoms, 196 k-points): from 5 s (bands at 4 k-points) to 13 s (bands at 99 k-points) on 4 vCPUs (AMD EPYC), summing to 41 s.", "Our DFT code, HSE06 single point with band energies (4 atoms, 108 k-points, bands at 9 k-points): 86 s on 16 vCPUs (AMD EPYC).", "Our DFT code, r²SCAN DFPT Γ-point phonons, permittivity and Born charges with their ground state (4 atoms, 196 k-points, 784-point k-mesh for the density and further k-points of its own for the field's response): 44 s on 16 vCPUs (AMD EPYC).", "pydefect, finite-size charge corrections, 8 runs: 2 to 3 s each on 4 vCPUs, summing to 20 s.", "Its runs, timed or not, include those on the perfect crystal, and the semilocal search for the defect's structures."]}}